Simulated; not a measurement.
{"formula": "C16H22Br6F2N2Sn", "space_group": "P-1", "property": "Bader charges", "method": {"name": "r²SCAN+rVV10, with Bader's analysis of the density", "program": "our DFT code", "known_error": "In our tests on over 100 crystals, our DFT code's and VASP's mean charges of an element differed by 0.01 e in the median, and by about 0.3 e at most, in perchlorates, where our DFT code's match a calculation with all the electrons."}, "notes": ["Sites are numbered by element in the order of the structure's list, and are given only where an element's atoms differ by 0.05 e or more.", "A Bader charge is not an oxidation state: in a salt it's usually smaller, and in an alloy it also counts how the atoms share the space.", "Our own script averages the atoms' charges, and gives any maximum of the density on a bond between two like atoms of a non-metal or metalloid to those atoms.", "The values leave out spin–orbit coupling.", "The remaining notes are on the crystal's structure and ground state.", "In a crystal of molecules, the gap in r²SCAN+rVV10 was typically 35 to 45% narrower than by G₀W₀ in our tests."], "values": {"mean_charges_e": {"N": -1.08, "H": 0.15, "Sn": 1.8, "C": 0.11, "Br": -0.56, "F": -0.7}, "charges_of_unlike_sites_e": {"H1": 0.09, "H2": 0.11, "H3": 0.06, "H4": 0.1, "H5": 0.46, "H6": 0.06, "H7": 0.08, "H8": 0.08, "H9": 0.09, "H10": 0.47, "H11": 0.07, "C1": 0.47, "C2": 0.02, "C3": -0.01, "C4": -0.02, "C5": 0.25, "C6": -0.02, "C7": -0.04, "C8": 0.27}, "mean_basin_volumes_Å3": {"N": 10.0, "H": 5.8, "Sn": 14.5, "C": 10.0, "Br": 38.4, "F": 16.3}}, "structure": {"cell": {"a": 7.228, "b": 8.029, "c": 10.947, "alpha": 92.91, "beta": 94.75, "gamma": 109.3}, "sites": [["N", "2i", 0.4063, 0.8028, 0.2], ["H", "2i", 0.0204, 0.6162, 0.6718], ["H", "2i", 0.1618, 0.9253, 0.3646], ["H", "2i", 0.2528, 0.5433, 0.2399], ["H", "2i", 0.2678, 0.5733, 0.0805], ["H", "2i", 0.2842, 0.8412, 0.1871], ["H", "2i", 0.3294, 0.5443, 0.6664], ["H", "2i", 0.3618, 0.1701, 0.6636], ["H", "2i", 0.4796, 0.5722, 0.1758], ["H", "2i", 0.4468, -0.0131, 0.6696], ["H", "2i", 0.4994, 0.8692, 0.1385], ["H", "2i", 0.446, 0.3387, 0.4923], ["Sn", "1a", 0, 0, 0], ["C", "2i", 0.078, 0.7707, 0.5167], ["C", "2i", 0.1199, 0.6648, 0.603], ["C", "2i", 0.2007, 0.8399, 0.4281], ["C", "2i", 0.2929, 0.626, 0.599], ["C", "2i", 0.3473, 0.6084, 0.172], ["C", "2i", 0.3727, 0.7976, 0.4238], ["C", "2i", 0.4184, 0.6908, 0.5095], ["C", "2i", 0.5072, 0.869, 0.3274], ["Br", "2i", 0.1158, 0.2725, 0.8644], ["Br", "2i", 0.2414, 0.8587, 0.9084], ["Br", "2i", 0.2729, 0.1687, 0.1779], ["F", "2i", 0.0908, 0.1922, 0.4817]], "relaxed_in": "r²SCAN+rVV10", "starting_structure": "a measured one from the Crystallography Open Database"}, "ground_state": {"method": "r²SCAN+rVV10", "program": "our DFT code", "energy_above_hull_meV_per_atom": 133, "magnetic_order": "none"}, "notes_on_the_results": {"notes": ["The remaining notes are on the crystal's structure and ground state.", "Its volume ends 6% smaller than in the measured structure from which it began. The calculation leaves out thermal and zero-point expansion."]}, "run_times": {"this_property": ["Our DFT code, r²SCAN+rVV10 single point with Bader charges (49 atoms, 75 k-points): 73 s on 16 vCPUs (Intel Xeon)."]}}